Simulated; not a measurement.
{"formula": "Sc2PdGa", "space_group": "Pmma", "property": "plasma frequency and Fermi velocity", "method": {"name": "r²SCAN", "program": "The DFT code and BoltzTraP2 26.3.1", "known_error": "In our tests on 28 metals, its plasma frequencies missed the measured ones by 13% in the median and were mostly too high, most of all in the magnets Fe and FeSn, at 1.7 and 2.6 times the measured."}, "notes": ["BoltzTraP2 interpolated the bands from 1624 irreducible k-points. The sums over the Fermi surface are at 300 K, without spin–orbit coupling. The plasma frequency is Drude's, unscreened. All electrons are taken to have one mean free path λ, which isn't calculated. Correlations that make electrons heavier are left out."], "values": {"plasma_frequency_eV": 3.96, "rms_fermi_velocity_1e5_m_per_s": 4.77, "resistivity_times_mean_free_path_1e-16_ohm_m2": 15.8, "lowest_plasma_frequency_eV": 2.32, "highest_plasma_frequency_eV": 4.79, "resistivity_times_mean_free_path_along_best_axis_1e-16_ohm_m2": 11.6, "resistivity_times_mean_free_path_along_worst_axis_1e-16_ohm_m2": 41.0}, "structure": {"cell": {"a": 4.665, "b": 3.271, "c": 9.605}, "sites": [["Sc", "2e", 0.25, 0, 0.1118], ["Sc", "2e", 0.25, 0, 0.6151], ["Pd", "2f", 0.25, 0.5, 0.8421], ["Ga", "2f", 0.25, 0.5, 0.3546]], "relaxed_in": "r²SCAN", "starting_structure": "a calculated one from the Alexandria database"}, "ground_state": {"method": "r²SCAN", "program": "dft", "energy_above_hull_meV_per_atom": 1, "magnetic_order": "none"}, "notes_on_the_results": {"notes": ["The plasma frequency is 4.79 eV along b, 4.32 along a and 2.32 along c, with a root mean square of 3.96. On their own k-mesh, these sums have 0.48 states per eV and atom at the Fermi level.", "The resistivity times λ is 11.6 × 10⁻¹⁶ Ω m² along b, 12.5 along a and 41.0 along c, with a harmonic mean of 15.8."]}, "run_times": {"this_property": ["r²SCAN single point with band energies (8 atoms, 288 k-points, bands at 107 k-points): 17 s on 4 vCPUs (AMD EPYC).", "r²SCAN single point with band energies, 6 runs (8 atoms, 288 k-points): from 7 s (bands at 249 k-points) to 52 s (bands at 600 k-points) on 16 vCPUs, summing to 1.9 min.", "BoltzTraP2, band interpolation and Boltzmann transport, 4 runs (8 atoms, 6 bands): from 4 s (107 irreducible k-points) to 16 s (1,624 irreducible k-points) on 4 vCPUs (AMD EPYC), summing to 35 s.", "Together these used 34 vCPU-minutes."]}}